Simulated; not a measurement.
{"formula": "C6H18N4O6", "space_group": "P2_1/c", "property": "electric field gradients and quadrupole couplings", "method": {"name": "r²SCAN+rVV10", "program": "dft", "known_error": "In our tests on 74 crystals, 83 quadrupole couplings of various elements lay typically 10% from the measured ones, and within 25% four times in five, though small ones can be far off."}, "notes": ["The gradients are for atoms at rest. Vzz is the tensor's principal value of largest size. A coupling is the size of eQVzz/h, for the isotope's tabulated quadrupole moment Q (Stone, IAEA, INDC(NDS)-0833, 2021). A site's number counts its element's sites in the structure's order.", "Our tests had no ²H, and no ¹⁴N in a molecule. Where water or a CH₃, NH₃ or NH₄ group turns, a measured coupling is an average, and can be far smaller.", "The remaining notes are on the crystal's structure and ground state.", "In a crystal of molecules, the gap in r²SCAN+rVV10 was typically 35 to 45% narrower than by G₀W₀ in our tests."], "caution": "Some of these results are doubtful; see the notes after them.", "values": {"sites": {"C1": {"Vzz_1e21_V_per_m2": -0.54, "asymmetry": 0.81}, "C2": {"Vzz_1e21_V_per_m2": 3.78, "asymmetry": 0.12}, "C3": {"Vzz_1e21_V_per_m2": 0.75, "asymmetry": 0.71}, "H1": {"Vzz_1e21_V_per_m2": 2.65, "asymmetry": 0.05, "isotope": "2H", "quadrupole_coupling_size_MHz": 0.183, "highest_NQR_line_MHz": 0.14}, "H2": {"Vzz_1e21_V_per_m2": 2.65, "asymmetry": 0.03, "isotope": "2H", "quadrupole_coupling_size_MHz": 0.183, "highest_NQR_line_MHz": 0.139}, "H3": {"Vzz_1e21_V_per_m2": 2.68, "asymmetry": 0.06, "isotope": "2H", "quadrupole_coupling_size_MHz": 0.185, "highest_NQR_line_MHz": 0.142}, "H4": {"Vzz_1e21_V_per_m2": 2.8, "asymmetry": 0.03, "isotope": "2H", "quadrupole_coupling_size_MHz": 0.194, "highest_NQR_line_MHz": 0.147}, "H5": {"Vzz_1e21_V_per_m2": 2.68, "asymmetry": 0.06, "isotope": "2H", "quadrupole_coupling_size_MHz": 0.185, "highest_NQR_line_MHz": 0.142}, "H6": {"Vzz_1e21_V_per_m2": 2.6, "asymmetry": 0.05, "isotope": "2H", "quadrupole_coupling_size_MHz": 0.18, "highest_NQR_line_MHz": 0.137}, "H7": {"Vzz_1e21_V_per_m2": 2.73, "asymmetry": 0.05, "isotope": "2H", "quadrupole_coupling_size_MHz": 0.189, "highest_NQR_line_MHz": 0.144}, "H8": {"Vzz_1e21_V_per_m2": 2.74, "asymmetry": 0.03, "isotope": "2H", "quadrupole_coupling_size_MHz": 0.19, "highest_NQR_line_MHz": 0.143}, "H9": {"Vzz_1e21_V_per_m2": 2.75, "asymmetry": 0.04, "isotope": "2H", "quadrupole_coupling_size_MHz": 0.19, "highest_NQR_line_MHz": 0.144}, "O1": {"Vzz_1e21_V_per_m2": 21.4, "asymmetry": 0.82, "isotope": "17O", "quadrupole_coupling_size_MHz": 13.3, "highest_NQR_line_MHz": 3.61}, "O2": {"Vzz_1e21_V_per_m2": 21.4, "asymmetry": 0.8, "isotope": "17O", "quadrupole_coupling_size_MHz": 13.3, "highest_NQR_line_MHz": 3.63}, "O3": {"Vzz_1e21_V_per_m2": 21.4, "asymmetry": 0.79, "isotope": "17O", "quadrupole_coupling_size_MHz": 13.2, "highest_NQR_line_MHz": 3.62}, "N1": {"Vzz_1e21_V_per_m2": 2.13, "asymmetry": 0.13, "Vzz_axis": "towards a neighbouring C", "isotope": "14N", "quadrupole_coupling_size_MHz": 1.05, "highest_NQR_line_MHz": 0.822}, "N2": {"Vzz_1e21_V_per_m2": -0.146, "asymmetry": 0.4, "Vzz_axis": "at 85° to its shortest bond (to O)", "isotope": "14N", "quadrupole_coupling_size_MHz": 0.072, "highest_NQR_line_MHz": 0.061}}}, "structure": {"cell": {"a": 5.848, "b": 11.282, "c": 10.137, "beta": 124.9}, "sites": [["C", "4e", 0.121, 0.0149, 0.494], ["C", "4e", 0.1529, 0.4996, 0.3144], ["C", "4e", 0.0944, 0.5417, 0.8488], ["H", "4e", 0.0456, 0.146, 0.166], ["H", "4e", 0.1426, 0.1115, 0.4929], ["H", "4e", 0.1624, 0.049, 0.9104], ["H", "4e", 0.0731, 0.6375, 0.8532], ["H", "4e", 0.134, 0.6792, 0.2551], ["H", "4e", 0.3035, 0.6575, 0.4494], ["H", "4e", 0.3495, 0.0133, 0.8274], ["H", "4e", 0.3163, -0.016, 0.6021], ["H", "4e", 0.2854, -0.0274, 0.3551], ["O", "4e", 0.2521, 0.7295, 0.6532], ["O", "4e", 0.3764, 0.1665, 0.1807], ["O", "4e", 0.4136, 0.2412, 0.8801], ["N", "4e", 0.1332, 0.6282, 0.3395], ["N", "4e", 0.5126, 0.232, 0.3021]], "relaxed_in": "r²SCAN+rVV10", "starting_structure": "a measured one from the Crystallography Open Database"}, "ground_state": {"method": "r²SCAN+rVV10", "program": "dft", "energy_above_hull_meV_per_atom": 338, "magnetic_order": "none"}, "notes_on_the_results": {"notes": ["By Löwdin's projections, N1's p orbital along the axis of Vzz holds 1.28 electrons, and the two across it 1.41 each on average; N2's p orbital along the axis of Vzz holds 1.16 electrons, and the two across it 0.98 each on average. These counts move charge from anions to cations, so they compare only between sites with like neighbours, and to about 0.03 electron. In our tests an imbalance of under 0.2 electron followed the gradient poorly.", "Where the asymmetry is near 1, Vzz's sign and axis say little.", "The remaining notes are on the crystal's structure and ground state.", "Its volume ends 8% smaller and its cell's a ends 7% shorter than in the measured structure from which it began. The calculation leaves out thermal and zero-point expansion."]}, "run_times": {"this_property": ["r²SCAN+rVV10 single point with electric field gradients (68 atoms, 84 k-points): 23 s on 16 vCPUs (AMD EPYC).", "r²SCAN+rVV10 single point (68 atoms, 84 k-points): 31 s on 16 vCPUs (AMD EPYC).", "Together these used 14 vCPU-minutes."]}}